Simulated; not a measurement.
{"material": "amorphous SiO₂/largely crystalline HfO₂ with an oxide layer of Bi", "family": "dipole layers between amorphous silica and largely crystalline hafnia", "design": {"dopant": "Bi", "codopant": null, "share": 50}, "added_cations_1e14_per_cm2": {"Bi": 7.26}, "method": "Learned potentials made this structure. NEP89 quenched the two films, and PET-MAD relaxed them, and then, with every mass set to 25 u, melted the middle of the stack at 5000 K, held it at 3200 K for 4.5 ps, cooled it to 1400 K in 9 ps and then to 100 K, and relaxed it. r²SCAN at 500 eV (PAW, Γ point, dipole correction) then relaxed it for up to 12 steps, towards 0.12 eV/Å. Atoms tagged 0 stayed where the potentials put them, and those tagged 2 moved as one body. The undoped stacks' and crystalline oxides' values were calculated beforehand in the DFT code, with the same PAW files. A threshold shift is the vacuum step of a blank, which is the same stack with a layer of HfO₂, less this stack's.", "check_against_measurements": "This method missed its check: for six elements, differences between mean shifts were 0.32 V off, where 0.25 was allowed and predicting no change gives 0.44. That supports a large change's direction, and not its size. The other quantities are unchecked. No measured shift was compared for Bi.", "limits": "There is no silicon channel, gate metal or fixed charge, and the layer was put at the interface by hand. The potentials have no explicit long-range electrostatics. PET-MAD's energies favour large dipoles more than r²SCAN's do, so it probably exaggerates differences between layers. The slab's free faces can set its gap. The melt's height is fixed by an assumed volume for each oxide, which the added thickness mostly repeats.", "note": "This is one small glass. Its step scatters from glass to glass by 0.6 to 1.2 V, depending on the layer, so only the mean of many is a prediction. A state's shares are as the DFT code divides it among the atoms, and another division would give other shares.", "zero_of_the_shifts": "The blank only adds HfO₂ to HfO₂, which should shift nothing, yet its vacuum step lies 0.26 ± 0.05 V from that of the stack with no layer, for an unknown cause. So the zero of these shifts is unsure by about that much, and those from the blank were mostly more negative than the measured ones.", "threshold_shift_of_all_cells_V": {"mean": -0.673, "standard_error": 0.064, "cells": 128, "mean_from_the_stack_with_no_layer": -0.408}, "r2SCAN": {"vacuum_step_hafnia_less_silica_eV": -1.022, "slab_gap_eV": 3.823, "highest_filled_state_shares": {"O": 0.88, "Si": 0.0, "Hf": 0.04, "Bi": 0.08}, "lowest_empty_state_shares": {"O": 0.47, "Si": 0.02, "Hf": 0.04, "Bi": 0.46}, "threshold_shift_V": -0.604, "largest_force_left_eV_per_angstrom": 0.118, "dopants": {"Bi": {"effective_coordination_number": 3.83, "oxygen_bond_angstrom": 2.192, "share_of_its_oxygens_on_Si": 0.38, "share_of_its_oxygens_on_Hf": 0.62}}, "Si_O_Si_bridges": 43, "oxygens_on_one_Si": 10, "O_O_bonds": 0}, "structure_from_the_learned_potentials": {"cell_angstrom": [10.5, 10.5, 30.0], "elements": "O Si O O O O O O O O O O O Si Si Si O O Si Si O O O O Si Si O Si Si O Si O Si O O O O Si O Si Si O O O Si O O O O O Si O O O O O O O Si O Si O Si O O Si Si Si Si O O O O Hf O O O Hf O O O Hf O O Hf O O Hf Hf O O Hf O O O O Hf O O O O Hf Hf O Hf O Hf Hf O Hf O O O Hf O O Hf O O Hf O O O Hf Hf O Hf O O O O Hf Hf O O Hf O O O O O Hf O O Bi Bi Bi O O O Bi O Bi O O O O Bi O O O Bi O Bi", "tags": "10011000111011110011001000001110011011000111110101101001111000011100110012112122211122112221111112212122222121121222112122112111221221122111222111111111111111111111", "positions_angstrom": [[7.455, 9.035, 12.19], [8.002, 7.991, 6.212], [7.133, 3.147, 7.582], [7.874, 6.545, 9.656], [0.868, 5.714, 13.666], [8.863, 3.274, 5.675], [6.727, 7.056, 5.825], [1.797, 2.548, 8.661], [8.804, 5.168, 13.385], [4.118, 7.14, 12.151], [3.24, 8.742, 10.334], [3.029, 1.208, 6.747], [9.854, 10.136, 12.297], [6.178, 10.028, 12.025], [7.251, 4.759, 13.504], [3.486, 9.842, 13.572], [7.755, 9.486, 5.55], [6.931, 1.698, 5.326], [4.977, 5.772, 12.108], [1.804, 1.66, 14.062], [6.109, 5.636, 7.958], [7.339, 0.576, 7.686], [0.228, 3.926, 10.138], [2.779, 5.827, 8.563], [5.842, 5.8, 6.37], [6.678, 1.872, 8.453], [9.803, 2.257, 8.13], [6.895, 0.259, 6.127], [4.646, 9.035, 9.634], [3.921, 4.664, 12.713], [9.861, 6.331, 13.796], [10.271, 7.116, 8.343], [10.006, 3.238, 6.812], [9.623, 7.573, 12.719], [8.904, 2.092, 11.881], [5.298, 10.439, 6.129], [5.507, 5.461, 10.582], [7.337, 2.261, 11.606], [10.113, 4.796, 7.258], [2.876, 5.554, 6.963], [8.895, 7.682, 9.001], [6.58, 1.049, 12.364], [6.899, 3.603, 12.388], [5.588, 10.013, 10.525], [9.035, 8.791, 11.844], [6.872, 4.398, 15.027], [8.03, 8.326, 7.796], [1.64, 6.806, 11.164], [1.516, 6.285, 6.378], [5.022, 9.608, 13.072], [10.204, 1.157, 11.84], [4.183, 9.732, 8.295], [7.039, 2.164, 10.009], [0.881, 2.665, 6.163], [4.234, 6.1, 6.24], [9.246, 8.652, 10.244], [2.385, 8.957, 12.739], [2.191, 3.109, 14.649], [2.761, 7.863, 11.58], [3.01, 3.944, 6.77], [10.464, 6.344, 6.919], [6.355, 4.455, 5.555], [4.367, 0.51, 7.333], [9.571, 6.934, 15.278], [0.264, 1.196, 10.328], [6.275, 6.318, 9.4], [2.219, 2.569, 7.082], [7.271, 3.165, 5.97], [0.328, 2.505, 9.375], [5.528, 7.737, 9.361], [9.401, 7.14, 5.913], [5.075, 1.674, 8.235], [7.539, 9.878, 20.963], [9.246, 10.044, 24.246], [4.226, 8.808, 17.462], [0.445, 9.881, 20.72], [5.745, 8.58, 22.853], [9.275, 5.778, 20.552], [2.246, 0.803, 22.666], [2.246, 3.329, 22.855], [7.496, 0.837, 24.622], [7.522, 8.496, 19.391], [4.366, 3.289, 17.066], [0.92, 9.019, 17.057], [7.495, 7.462, 23.143], [3.994, 6.088, 24.614], [3.446, 9.321, 15.086], [3.9, 3.157, 19.008], [2.246, 10.046, 24.248], [3.997, 8.896, 24.674], [9.244, 0.798, 22.664], [5.84, 0.684, 20.552], [7.552, 1.964, 21.02], [5.734, 2.257, 19.245], [5.706, 7.512, 19.342], [7.61, 7.165, 20.996], [7.503, 3.278, 19.28], [3.996, 0.838, 24.618], [2.246, 8.578, 22.856], [6.487, 10.22, 18.78], [5.746, 6.054, 22.661], [2.28, 5.738, 20.489], [3.996, 2.213, 23.147], [9.246, 3.324, 22.858], [5.746, 4.797, 24.243], [7.493, 3.648, 24.673], [3.994, 7.464, 23.145], [7.838, 0.525, 17.427], [7.495, 8.896, 24.67], [3.855, 8.351, 19.404], [3.914, 1.947, 21.007], [0.497, 3.645, 24.673], [7.53, 4.616, 20.869], [5.747, 10.047, 24.246], [9.247, 8.575, 22.855], [0.493, 6.086, 24.623], [9.221, 0.523, 20.577], [3.9, 7.107, 21.057], [9.249, 6.047, 22.662], [2.291, 0.612, 20.568], [2.24, 6.052, 22.664], [3.996, 3.647, 24.673], [0.489, 4.65, 20.67], [0.468, 8.496, 19.236], [0.495, 7.458, 23.148], [2.172, 7.171, 19.079], [5.868, 5.848, 20.504], [2.221, 9.67, 19.082], [0.496, 8.895, 24.674], [7.495, 6.089, 24.614], [8.947, 10.377, 15.976], [2.245, 4.796, 24.246], [7.494, 2.21, 23.148], [0.413, 7.196, 20.94], [4.207, 4.693, 20.381], [0.496, 2.21, 23.147], [5.746, 3.33, 22.852], [9.22, 7.112, 18.912], [2.286, 4.448, 18.848], [0.513, 1.894, 20.9], [5.748, 0.804, 22.666], [9.246, 4.795, 24.247], [0.494, 0.835, 24.618], [7.343, 2.487, 17.112], [0.511, 3.201, 19.014], [2.688, 5.072, 14.459], [2.146, 4.907, 10.337], [4.179, 9.946, 20.59], [7.302, 8.01, 17.284], [6.525, 5.051, 18.591], [5.767, 2.571, 15.706], [6.274, 5.996, 13.049], [8.094, 5.962, 17.173], [8.893, 1.713, 18.906], [2.452, 1.738, 18.872], [9.179, 9.696, 18.859], [9.141, 4.511, 18.795], [10.419, 9.237, 15.188], [3.161, 0.931, 13.481], [1.192, 0.712, 15.216], [6.174, 0.2, 16.163], [2.64, 10.36, 16.933], [0.776, 1.814, 12.83], [5.674, 8.699, 15.924]]}, "structure_after_r2SCAN": {"cell_angstrom": [10.5, 10.5, 30.0], "elements": "O Si O O O O O O O O O O O Si Si Si O O Si Si O O O O Si Si O Si Si O Si O Si O O O O Si O Si Si O O O Si O O O O O Si O O O O O O O Si O Si O Si O O Si Si Si Si O O O O Hf O O O Hf O O O Hf O O Hf O O Hf Hf O O Hf O O O O Hf O O O O Hf Hf O Hf O Hf Hf O Hf O O O Hf O O Hf O O Hf O O O Hf Hf O Hf O O O O Hf Hf O O Hf O O O O O Hf O O Bi Bi Bi O O O Bi O Bi O O O O Bi O O O Bi O Bi", "tags": "10011000111011110011001000001110011011000111110101101001111000011100110012112122211122112221111112212122222121121222112122112111221221122111222111111111111111111111", "positions_angstrom": [[7.482, 8.948, 12.149], [8.002, 7.991, 6.212], [7.133, 3.147, 7.582], [7.866, 6.568, 9.665], [0.868, 5.481, 13.457], [8.863, 3.274, 5.675], [6.727, 7.056, 5.825], [1.797, 2.548, 8.661], [8.772, 5.116, 13.329], [4.173, 7.082, 12.025], [3.192, 8.766, 10.33], [3.029, 1.208, 6.747], [9.875, 10.067, 12.299], [6.204, 9.94, 12.003], [7.242, 4.66, 13.519], [3.556, 9.662, 13.598], [7.755, 9.486, 5.55], [6.931, 1.698, 5.326], [4.987, 5.693, 12.069], [1.867, 1.499, 14.155], [6.109, 5.636, 7.958], [7.339, 0.576, 7.686], [0.225, 3.919, 10.135], [2.779, 5.827, 8.563], [5.842, 5.8, 6.37], [6.678, 1.872, 8.453], [9.803, 2.257, 8.13], [6.895, 0.259, 6.127], [4.613, 9.005, 9.631], [3.877, 4.604, 12.6], [9.918, 6.206, 13.671], [10.271, 7.116, 8.343], [10.006, 3.238, 6.812], [9.66, 7.484, 12.641], [8.927, 2.025, 11.924], [5.298, 10.439, 6.129], [5.592, 5.387, 10.576], [7.362, 2.185, 11.614], [10.113, 4.796, 7.258], [2.876, 5.554, 6.963], [8.895, 7.682, 9.001], [6.607, 0.958, 12.349], [6.887, 3.509, 12.404], [5.59, 9.954, 10.514], [9.068, 8.737, 11.819], [6.956, 4.251, 15.05], [8.03, 8.326, 7.796], [1.667, 6.739, 11.124], [1.516, 6.285, 6.378], [5.079, 9.481, 13.058], [10.239, 1.096, 11.887], [4.183, 9.732, 8.295], [7.061, 2.13, 10.012], [0.881, 2.665, 6.163], [4.234, 6.1, 6.24], [9.274, 8.666, 10.216], [2.427, 8.809, 12.767], [2.277, 2.984, 14.644], [2.782, 7.796, 11.537], [3.01, 3.944, 6.77], [10.464, 6.344, 6.919], [6.355, 4.455, 5.555], [4.367, 0.51, 7.333], [9.774, 6.789, 15.181], [0.294, 1.208, 10.37], [6.276, 6.306, 9.401], [2.219, 2.569, 7.082], [7.271, 3.165, 5.97], [0.325, 2.495, 9.386], [5.45, 7.678, 9.355], [9.401, 7.14, 5.913], [5.075, 1.674, 8.235], [7.857, 9.476, 20.935], [9.586, 9.628, 24.225], [4.507, 8.463, 17.424], [0.768, 9.475, 20.7], [6.085, 8.164, 22.832], [9.601, 5.378, 20.532], [2.586, 0.387, 22.645], [2.586, 2.912, 22.834], [7.836, 0.421, 24.601], [7.842, 8.106, 19.366], [4.651, 2.888, 17.08], [1.183, 8.68, 17.043], [7.835, 7.046, 23.122], [4.334, 5.672, 24.593], [3.577, 9.033, 15.072], [4.23, 2.766, 19.027], [2.586, 9.629, 24.226], [4.337, 8.48, 24.653], [9.584, 0.382, 22.642], [6.163, 0.288, 20.535], [7.885, 1.567, 21.0], [6.072, 1.857, 19.213], [6.025, 7.14, 19.334], [7.948, 6.774, 20.967], [7.822, 2.898, 19.276], [4.336, 0.422, 24.597], [2.586, 8.162, 22.834], [6.809, 9.836, 18.755], [6.086, 5.638, 22.64], [2.594, 5.354, 20.469], [4.336, 1.797, 23.126], [9.586, 2.907, 22.837], [6.086, 4.381, 24.222], [7.833, 3.232, 24.652], [4.334, 7.048, 23.123], [8.089, 0.198, 17.4], [7.835, 8.48, 24.648], [4.172, 7.958, 19.366], [4.258, 1.546, 20.984], [0.837, 3.229, 24.652], [7.843, 4.225, 20.852], [6.087, 9.63, 24.225], [9.587, 8.159, 22.834], [0.833, 5.67, 24.602], [9.539, 0.12, 20.553], [4.219, 6.714, 21.025], [9.589, 5.631, 22.641], [2.62, 0.2, 20.554], [2.58, 5.636, 22.643], [4.336, 3.231, 24.651], [0.81, 4.238, 20.661], [0.782, 8.111, 19.2], [0.835, 7.042, 23.127], [2.501, 6.768, 19.033], [6.186, 5.476, 20.493], [2.532, 9.272, 19.06], [0.836, 8.478, 24.653], [7.835, 5.673, 24.593], [9.12, 9.942, 15.95], [2.585, 4.38, 24.225], [7.834, 1.794, 23.127], [0.744, 6.786, 20.894], [4.545, 4.303, 20.376], [0.836, 1.794, 23.126], [6.086, 2.914, 22.831], [9.51, 6.708, 18.859], [2.607, 4.044, 18.86], [0.837, 1.493, 20.861], [6.088, 0.388, 22.644], [9.586, 4.379, 24.225], [0.834, 0.419, 24.597], [7.661, 2.179, 17.044], [0.833, 2.8, 18.992], [2.671, 4.96, 14.36], [2.162, 4.85, 10.314], [4.504, 9.548, 20.556], [7.53, 7.603, 17.239], [6.841, 4.688, 18.566], [6.039, 2.29, 15.687], [6.206, 5.871, 13.122], [8.355, 5.589, 17.156], [9.176, 1.315, 18.878], [2.793, 1.336, 18.871], [9.499, 9.296, 18.851], [9.467, 4.107, 18.796], [10.696, 8.953, 15.166], [3.205, 0.747, 13.557], [1.331, 0.578, 15.366], [6.401, -0.097, 16.17], [2.901, 10.044, 16.941], [0.802, 1.651, 12.944], [5.945, 8.395, 15.893]]}, "run_times": ["melt and quench of 2 cells with the learned potential PET-MAD, 64 runs (164 atoms): 2,056 to 6,137 s each on 4 vCPUs (AMD EPYC, Intel Xeon).", "r²SCAN relaxation, 128 runs (164 atoms): 102 to 1,683 s each on 16 vCPUs (AMD EPYC, Intel Xeon).", "HSE06 single point, 4 runs (164 atoms): 392 to 1,036 s each on 16 vCPUs (AMD EPYC, Intel Xeon)."]}